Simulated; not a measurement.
{"formula": "Cs2B12Cl12", "space_group": "R-3", "property": "band gap under pressure", "method": {"name": "r²SCAN, from cells of slightly less and more volume with the shape and atoms relaxed, at 0 K", "program": "dft", "known_error": "In our tests of r²SCAN on nine mostly stiff crystals without moments, the gap's dE/d ln V was on average 1.0 eV from the measured one and its dE/dP 7 meV per GPa, though a soft crystal's error per GPa can be many times that."}, "notes": ["The remaining notes are on the crystal's structure and ground state.", "The gap in r²SCAN is typically 20 to 30% too narrow, by our tests."], "caution": "Some of these results are doubtful; see the notes after them.", "values": {"gap_slope_with_pressure_meV_per_GPa": 106, "gap_slope_with_log_volume_eV": -0.69, "least_direct_gap_slope_with_log_volume_eV": -0.69, "hydrostatic_bulk_modulus_GPa": 6.5}, "structure": {"cell": {"a": 9.601, "c": 45.964}, "sites": [["Cs", "6c", 0, 0, 0.1266], ["Cs", "6c", 0, 0, 0.2902], ["B", "18f", 0.0214, 0.1166, 0.5294], ["B", "18f", 0.0301, 0.911, 0.9707], ["B", "18f", 0.0349, 0.1876, 0.493], ["B", "18f", 0.0484, 0.8556, 0.007], ["Cl", "18f", 0.0188, 0.7383, 0.1818], ["Cl", "18f", 0.0359, 0.2715, 0.6518], ["Cl", "18f", 0.0436, 0.2409, 0.5601], ["Cl", "18f", 0.0619, 0.8169, 0.9397]], "relaxed_in": "r²SCAN", "starting_structure": "a calculated one from the Materials Project"}, "ground_state": {"method": "r²SCAN", "program": "dft", "energy_above_hull_meV_per_atom": 0, "band_gap_eV": 3.69, "magnetic_order": "none"}, "notes_on_the_results": {"notes": ["With 2% less and more volume (steps of 0.02 in ln V), and the shape and atoms relaxed, the pressure changes by +0.14 and −0.12 GPa, which is a bulk modulus of 6.5 GPa. Each 1% of volume changes a by 0.20% and c by 0.61%.", "The r²SCAN gap changes by +12 meV when squeezed and by −15 meV when stretched, so dE/d ln V is −0.69 eV and dE/dP is 106.4 meV per GPa.", "The gap stays direct, so the least direct gap has nearly the same slope.", "A slope of under 1 eV in the volume is within the method's error, so even its sign is unsure."]}, "run_times": {"this_property": ["r²SCAN relaxation in a fixed cell, 7 runs (52 atoms, 32 k-points): from 16 s (1 step) to 43 s (4 steps) on 16 vCPUs (AMD EPYC), summing to 2.8 min.", "r²SCAN single point with band energies, 3 runs (52 atoms, 16 k-points, bands at 29 k-points): 22 to 23 s each on 16 vCPUs (AMD EPYC), summing to 67 s.", "Together these used 63 vCPU-minutes."]}}